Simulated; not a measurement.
{"formula": "Ca2Fe2Ge2C", "space_group": "C2/m", "property": "surface energy and work function", "of": {"face": "(0 0 1)", "termination": "CaGe, with Fe at 1.11 Å beneath it as cut"}, "method": {"name": "r²SCAN on a slab", "program": "dft", "known_error": "In our r²SCAN tests on four faces of Fe and Ni, work functions were 0.25 to 1.0 eV too low, and Fe's mean surface energy matched measurement; other magnets' are untested."}, "notes": ["The slab was started in the crystal's magnetic order, and no other was tried at the face.", "The surface stress is rough: in our test on one face of a metal, it went from 0.8 to 1.9 N/m with the mesh and the thickness.", "The moments are sizes, for each element's outermost atoms, however deep those lie. Each is within a sphere whose radius is about 0.4 of its atom's shortest bond, so a change in that bond at the face changes the value by that alone.", "The cut breaks 18.1 Ca–Ge (3.17 Å), 9.0 Ca–Fe (3.38 Å) and 4.5 Ge–Ge (2.73 Å) bonds per nm², for the two new faces together.", "The slab is bare and stoichiometric. A learned potential (PET-OMat) chose its cut and starting positions, from which r²SCAN relaxed it. A reconstruction may have been missed, and no other thickness was tried.", "The remaining notes are on the crystal's structure and ground state.", "r²SCAN puts the magnetic metals Cr, Fe and Co too low in energy beside many of their compounds, so one that has been made can seem unstable, most of all where that element is among its competing phases.", "r²SCAN can give a metal moments that are too large, or that the real one lacks, and can choose the wrong order."], "values": {"surface_energy_J_per_m2": 0.74, "work_function_eV": 3.08, "tensile_surface_stress_averaged_over_directions_N_per_m": 0.6, "outer_atoms_move_out_from_slab_middle_A": {"Ge": -0.06, "Ca": -0.03}, "moment_within_spheres_of_topmost_atoms_μB": {"Fe": 1.73}, "their_moment_within_spheres_in_the_crystal_μB": {"Fe": 1.97}}, "structure": {"cell": {"a": 10.911, "b": 4.056, "c": 7.076, "beta": 129.92}, "sites": [["Ca", "4i", 0.4361, 0, 0.7075], ["Fe", "4i", 0.1942, 0, 0.0863], ["Ge", "4i", 0.1562, 0, 0.7098], ["C", "2a", 0, 0, 0]], "relaxed_in": "r²SCAN", "starting_structure": "a calculated one, made by putting other elements into a structure from the Materials Project or the Crystallography Open Database and relaxing it with the learned potential PET-OMat", "slab": {"atoms": 14, "thickness_A": 10.9, "surface_cell": {"a": 4.06, "b": 5.82, "gamma": 110.4}}}, "ground_state": {"method": "r²SCAN", "program": "dft", "energy_above_hull_meV_per_atom": 103, "magnetic_order": "antiferromagnetic"}, "run_times": {"this_property": ["The learned potential PET-OMat, first guess at the structure, which DFT may not use (7 atoms): 10 s on 4 vCPUs (AMD EPYC).", "The learned potential PET-OMat, screening and relaxations of candidate slabs, 3 runs (at most 96 atoms): from 36 s (1 face) to 2.3 min (15 faces) on 16 vCPUs (AMD EPYC), summing to 3.6 min.", "r²SCAN relaxation in a fixed cell, 5 runs (spin-polarised, cell with vacuum): from 29 s (14 atoms, 81 k-points, 5 steps) to 12 min (42 atoms, 30 k-points, 6 steps) on 16 vCPUs, summing to 24 min.", "r²SCAN single point, 10 runs (spin-polarised): from 77 s (14 atoms, 896 k-points) to 13 min (42 atoms, 56 k-points, cell with vacuum) on 16 vCPUs, summing to 45 min.", "Together these used 19 vCPU-hours.", "These runs were for 5 cuts of its faces together."]}}